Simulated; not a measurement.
{"formula": "Pt6Zn8Ga", "space_group": "R-3", "property": "plasma frequency and Fermi velocity", "method": {"name": "r²SCAN", "program": "The DFT code and BoltzTraP2 26.3.1", "known_error": "In our tests on 28 metals, its plasma frequencies missed the measured ones by 13% in the median and were mostly too high, most of all in the magnets Fe and FeSn, at 1.7 and 2.6 times the measured."}, "notes": ["BoltzTraP2 interpolated the bands from 11501 irreducible k-points. The sums over the Fermi surface are at 300 K, without spin–orbit coupling. The plasma frequency is Drude's, unscreened. All electrons are taken to have one mean free path λ, which isn't calculated. Correlations that make electrons heavier are left out."], "values": {"plasma_frequency_eV": 5.84, "rms_fermi_velocity_1e5_m_per_s": 7.82, "resistivity_times_mean_free_path_1e-16_ohm_m2": 11.9, "lowest_plasma_frequency_eV": 5.52, "highest_plasma_frequency_eV": 6.0, "resistivity_times_mean_free_path_along_best_axis_1e-16_ohm_m2": 11.4, "resistivity_times_mean_free_path_along_worst_axis_1e-16_ohm_m2": 12.8}, "structure": {"cell": {"a": 7.333, "c": 15.54}, "sites": [["Pt", "18f", 0.0005, 0.3305, 0.0517], ["Zn", "6c", 0, 0, 0.3326], ["Zn", "18f", 0.0008, 0.3393, 0.8801], ["Ga", "3a", 0, 0, 0]], "relaxed_in": "r²SCAN", "starting_structure": "a calculated one from the Alexandria database"}, "ground_state": {"method": "r²SCAN", "program": "dft", "energy_above_hull_meV_per_atom": 85, "magnetic_order": "none"}, "notes_on_the_results": {"notes": ["The plasma frequency is 6.00 eV in the ab plane and 5.52 along c, with a root mean square of 5.84. On their own k-mesh, these sums have 0.34 states per eV and atom at the Fermi level.", "The resistivity times λ is 11.4 × 10⁻¹⁶ Ω m² in the ab plane and 12.8 along c, with a harmonic mean of 11.9."]}, "run_times": {"this_property": ["r²SCAN single point with band energies, 25 runs (15 atoms, 162 k-points): from 14 s (bands at 56 k-points) to 3.2 min (bands at 1,046 k-points) on 16 vCPUs (Intel Xeon), summing to 36 min.", "BoltzTraP2, band interpolation and Boltzmann transport, 4 runs (15 atoms): from 5 s (6 bands, 56 irreducible k-points) to 13 s (7 bands, 1,342 irreducible k-points) on 4 vCPUs (AMD EPYC), summing to 31 s.", "BoltzTraP2, band interpolation and Boltzmann transport, 2 runs (15 atoms, 7 bands): 42 s (3,386 irreducible k-points) and 6.7 min (11,501 irreducible k-points) on 32 vCPUs.", "Together these used 14 vCPU-hours."]}}